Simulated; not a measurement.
{"material": "ZnSe₀.₃₇₅Te₀.₆₂₅/InP on InP(110)", "family": "junctions between semiconductors of different families", "design": {"substrate": "InP", "face": "110", "first": "ZnSe0.375Te0.625", "second": "InP"}, "junction": "ZnSe₀.₃₇₅Te₀.₆₂₅/InP on InP(110)", "substrate": "InP", "face": "110", "method": "VASP. Each layer is strained to the substrate's lattice and relaxed in r²SCAN+rVV10. Its band edges are HSE06's, plus the shift that spin–orbit coupling gives the valence edge in r²SCAN. A superlattice of the two, relaxed in r²SCAN, lines them up. An alloy's conduction edge is the centre of its lowest unfolded valley. Its valence edge comes from the centre of its cell's three top levels, split again by the standard three-band formula, with its parents' calculated splitting under this strain and the cell's own strength of spin–orbit coupling.", "check_against_measurements": {"summary": "Against 14 measured junctions between families, the barrier for holes missed by 0.38 eV on average and by up to 0.75. Ten have germanium or its tin alloy as one side, six of them from one laboratory, and all ten steps came out too large in size. Only two join a III–V to a II–VI, and both came out about 0.2 eV too small. The other two, with silicon and copper chloride, came out 0.6 eV too small, and silicon-rich layers were left out of these rules after that was seen. Ten were measured on (001), where the offset depends on the interface's make-up, and all were calculated on (110). Barriers for electrons missed by 0.34 on average, their changes were no better than predicting none, and the gaps weren't scored.", "properties": {"barrier for holes": {"bar": "missed, with values 0.38 eV off on average against a bar of 0.34, though its error in a change is 0.17 where predicting no change has 0.49", "least_change_taken_as_resolved": "0.65 eV"}}, "failed": {"barrier for electrons": "an error in a change of 0.34 eV, against a bar of 0.17 and 0.33 for predicting no change"}}, "limits": "The atoms are at rest and the interfaces abrupt. Each layer is taken as coherent and uniform, whether or not it could be grown so. This method's gaps are mostly too small, by up to about 0.3 eV in cubic III–V compounds, 0.5 in cubic II–VI ones and 0.9 in ZnO, so it can close a narrow gap that is really open. Real interfaces between families mix and dope each other, which is left out. Against the centre of the top levels in cells of 256 atoms, in r²SCAN without spin–orbit coupling, an alloy's valence edge was mostly within 0.04 eV, but up to 0.12 too low in alloys of very unlike anions, whose highest, partly localised level lay up to 0.18 above it. The small cell also mixes the valleys, so the conduction edge can lie 0.3 eV above the cell's lowest level, and is then uncertain by about 0.1.", "definition": "A barrier is the step in energy that a carrier meets in passing from the first layer into the second, as the mean of the superlattice's two interfaces. For electrons it is the second layer's conduction edge less the first's, and for holes the first layer's valence edge less the second's.", "barriers_eV": {"HSE06": {"electrons": -0.642, "holes": -0.011}, "HSE06 with spin–orbit coupling": {"electrons": -0.642, "holes": 0.187}}, "alignment_as_calculated": "of type II, with electrons in the second layer and holes in the first, whose edges lie 1.20 eV apart, though its smaller barrier is near enough to zero for the method's error to change the type", "first_layer": {"material": "ZnSe0.375Te0.625", "cell": "one special quasirandom structure of 32 atoms", "unstrained_a_by_Vegards_law_A": 5.922, "mean_strain_in_plane_percent": -0.62, "strain_along_growth_axis_percent": 0.54, "mean_tensile_stress_in_plane_GPa": -0.7, "mean_bond_lengths_A": {"Zn–Se": 2.473, "Zn–Te": 2.613}, "band_gap_eV": {"HSE06": 2.064, "HSE06 with spin–orbit coupling": 1.838}, "HSE06_valleys_above_conduction_edge_eV": {"Γ": [0.0], "L": [0.82, 0.83, 0.72, 0.72], "X": [1.1, 1.1, 1.01], "Δ": [1.12, 1.12, 1.05]}, "splitting_of_top_two_valence_bands_from_its_parents_under_this_strain_eV": 0.045, "small_cells_own_highest_level_above_the_valence_edge_eV": 0.036, "structure_before_relaxing": {"cell_A": [[8.323, 0.0, 0.0], [0.0, 11.77, 0.0], [0.0, 0.0, 8.407]], "symbols": ["Zn", "Se", "Zn", "Se", "Zn", "Te", "Zn", "Se", "Zn", "Te", "Zn", "Te", "Zn", "Te", "Zn", "Se", "Zn", "Se", "Zn", "Te", "Zn", "Te", "Zn", "Se", "Zn", "Te", "Zn", "Te", "Zn", "Te", "Zn", "Te"], "positions_A": [[0.0, 0.0, 1.051], [0.0, 1.471, 3.152], [2.081, 2.942, 3.152], [2.081, 4.414, 1.051], [0.0, 0.0, 5.254], [0.0, 1.471, 7.356], [2.081, 2.942, 7.356], [2.081, 4.414, 5.254], [0.0, 5.885, 1.051], [0.0, 7.356, 3.152], [2.081, 8.828, 3.152], [2.081, 10.299, 1.051], [0.0, 5.885, 5.254], [0.0, 7.356, 7.356], [2.081, 8.828, 7.356], [2.081, 10.299, 5.254], [4.161, 0.0, 1.051], [4.161, 1.471, 3.152], [6.242, 2.942, 3.152], [6.242, 4.414, 1.051], [4.161, 0.0, 5.254], [4.161, 1.471, 7.356], [6.242, 2.942, 7.356], [6.242, 4.414, 5.254], [4.161, 5.885, 1.051], [4.161, 7.356, 3.152], [6.242, 8.828, 3.152], [6.242, 10.299, 1.051], [4.161, 5.885, 5.254], [4.161, 7.356, 7.356], [6.242, 8.828, 7.356], [6.242, 10.299, 5.254]]}, "structure_after_relaxing": {"cell_A": [[8.323, 0.0, 0.0], [0.0, 11.77, 0.0], [0.0, 0.0, 8.42]], "symbols": ["Zn", "Se", "Zn", "Se", "Zn", "Te", "Zn", "Se", "Zn", "Te", "Zn", "Te", "Zn", "Te", "Zn", "Se", "Zn", "Se", "Zn", "Te", "Zn", "Te", "Zn", "Se", "Zn", "Te", "Zn", "Te", "Zn", "Te", "Zn", "Te"], "positions_A": [[0.01, 0.149, 1.167], [0.031, 1.534, 3.2], [2.081, 2.947, 3.166], [2.081, 4.336, 1.084], [0.097, 0.041, 5.166], [0.03, 1.509, 7.34], [2.081, 3.096, 7.359], [2.081, 4.35, 5.23], [0.108, 5.796, 1.066], [0.036, 7.29, 3.19], [2.081, 8.895, 3.259], [2.081, 10.342, 1.075], [0.007, 5.705, 5.257], [0.032, 7.297, 7.341], [2.081, 8.933, 7.249], [2.081, 10.355, 5.226], [4.152, 0.149, 1.167], [4.13, 1.534, 3.2], [6.242, 2.855, 3.254], [6.242, 4.349, 1.078], [4.064, 0.041, 5.166], [4.132, 1.509, 7.34], [6.242, 3.006, 7.25], [6.242, 4.359, 5.218], [4.053, 5.796, 1.066], [4.125, 7.29, 3.19], [6.242, 8.781, 3.148], [6.242, 10.356, 1.08], [4.155, 5.705, 5.257], [4.129, 7.297, 7.341], [6.242, 8.834, 7.363], [6.242, 10.344, 5.226]]}}, "second_layer": {"material": "InP", "cell": "four atoms", "unstrained_a_by_Vegards_law_A": 5.885, "mean_strain_in_plane_percent": 0.0, "strain_along_growth_axis_percent": -0.0, "mean_tensile_stress_in_plane_GPa": -0.0, "mean_bond_lengths_A": {"In–P": 2.548}, "band_gap_eV": {"HSE06": 1.411, "HSE06 with spin–orbit coupling": 1.384}, "HSE06_valleys_above_conduction_edge_eV": {"Γ": [0.0], "L": [0.81, 0.81, 0.81, 0.81], "X": [0.97, 0.97, 0.97], "Δ": [1.04, 1.04, 1.04]}, "r2SCAN_splitting_of_top_two_valence_bands_eV": 0.0, "structure_before_relaxing": {"cell_A": [[4.161, 0.0, 0.0], [0.0, 5.885, 0.0], [0.0, 0.0, 4.161]], "symbols": ["In", "P", "In", "P"], "positions_A": [[0.0, 0.0, 1.04], [0.0, 1.471, 3.121], [2.081, 2.942, 3.121], [2.081, 4.414, 1.04]]}, "structure_after_relaxing": {"cell_A": [[4.161, 0.0, 0.0], [0.0, 5.885, 0.0], [0.0, 0.0, 4.161]], "symbols": ["In", "P", "In", "P"], "positions_A": [[0.0, 0.0, 1.04], [0.0, 1.471, 3.121], [2.081, 2.942, 3.121], [2.081, 4.414, 1.04]]}}, "superlattice_before_relaxing": {"cell_A": [[8.323, 0.0, 0.0], [0.0, 11.77, 0.0], [0.0, 0.0, 33.485]], "symbols": ["Zn", "Se", "Zn", "Se", "Zn", "Te", "Zn", "Se", "Zn", "Te", "Zn", "Te", "Zn", "Te", "Zn", "Se", "Zn", "Se", "Zn", "Te", "Zn", "Te", "Zn", "Se", "Zn", "Te", "Zn", "Te", "Zn", "Te", "Zn", "Te", "Zn", "Se", "Zn", "Se", "Zn", "Te", "Zn", "Se", "Zn", "Te", "Zn", "Te", "Zn", "Te", "Zn", "Se", "Zn", "Se", "Zn", "Te", "Zn", "Te", "Zn", "Se", "Zn", "Te", "Zn", "Te", "Zn", "Te", "Zn", "Te", "In", "P", "In", "P", "In", "P", "In", "P", "In", "P", "In", "P", "In", "P", "In", "P", "In", "P", "In", "P", "In", "P", "In", "P", "In", "P", "In", "P", "In", "P", "In", "P", "In", "P", "In", "P", "In", "P", "In", "P", "In", "P", "In", "P", "In", "P", "In", "P", "In", "P", "In", "P", "In", "P", "In", "P", "In", "P", "In", "P", "In", "P", "In", "P"], "positions_A": [[0.01, 0.149, 1.167], [0.031, 1.534, 3.2], [2.081, 2.947, 3.166], [2.081, 4.336, 1.084], [0.097, 0.041, 5.166], [0.03, 1.509, 7.34], [2.081, 3.096, 7.359], [2.081, 4.35, 5.23], [0.108, 5.796, 1.066], [0.036, 7.29, 3.19], [2.081, 8.895, 3.259], [2.081, 10.342, 1.075], [0.007, 5.705, 5.257], [0.032, 7.297, 7.341], [2.081, 8.933, 7.249], [2.081, 10.355, 5.226], [4.152, 0.149, 1.167], [4.13, 1.534, 3.2], [6.242, 2.855, 3.254], [6.242, 4.349, 1.078], [4.064, 0.041, 5.166], [4.132, 1.509, 7.34], [6.242, 3.006, 7.25], [6.242, 4.359, 5.218], [4.053, 5.796, 1.066], [4.125, 7.29, 3.19], [6.242, 8.781, 3.148], [6.242, 10.356, 1.08], [4.155, 5.705, 5.257], [4.129, 7.297, 7.341], [6.242, 8.834, 7.363], [6.242, 10.344, 5.226], [0.01, 0.149, 9.587], [0.031, 1.534, 11.62], [2.081, 2.947, 11.586], [2.081, 4.336, 9.504], [0.097, 0.041, 13.586], [0.03, 1.509, 15.761], [2.081, 3.096, 15.779], [2.081, 4.35, 13.65], [0.108, 5.796, 9.486], [0.036, 7.29, 11.61], [2.081, 8.895, 11.679], [2.081, 10.342, 9.495], [0.007, 5.705, 13.677], [0.032, 7.297, 15.761], [2.081, 8.933, 15.669], [2.081, 10.355, 13.646], [4.152, 0.149, 9.587], [4.13, 1.534, 11.62], [6.242, 2.855, 11.674], [6.242, 4.349, 9.498], [4.064, 0.041, 13.586], [4.132, 1.509, 15.761], [6.242, 3.006, 15.67], [6.242, 4.359, 13.638], [4.053, 5.796, 9.486], [4.125, 7.29, 11.61], [6.242, 8.781, 11.568], [6.242, 10.356, 9.5], [4.155, 5.705, 13.677], [4.129, 7.297, 15.761], [6.242, 8.834, 15.783], [6.242, 10.344, 13.646], [0.0, 0.0, 17.88], [0.0, 1.471, 19.961], [2.081, 2.942, 19.961], [2.081, 4.414, 17.88], [0.0, 0.0, 22.042], [0.0, 1.471, 24.122], [2.081, 2.942, 24.122], [2.081, 4.414, 22.042], [0.0, 0.0, 26.203], [0.0, 1.471, 28.284], [2.081, 2.942, 28.284], [2.081, 4.414, 26.203], [0.0, 0.0, 30.364], [0.0, 1.471, 32.445], [2.081, 2.942, 32.445], [2.081, 4.414, 30.364], [0.0, 5.885, 17.88], [0.0, 7.356, 19.961], [2.081, 8.828, 19.961], [2.081, 10.299, 17.88], [0.0, 5.885, 22.042], [0.0, 7.356, 24.122], [2.081, 8.828, 24.122], [2.081, 10.299, 22.042], [0.0, 5.885, 26.203], [0.0, 7.356, 28.284], [2.081, 8.828, 28.284], [2.081, 10.299, 26.203], [0.0, 5.885, 30.364], [0.0, 7.356, 32.445], [2.081, 8.828, 32.445], [2.081, 10.299, 30.364], [4.161, 0.0, 17.88], [4.161, 1.471, 19.961], [6.242, 2.942, 19.961], [6.242, 4.414, 17.88], [4.161, 0.0, 22.042], [4.161, 1.471, 24.122], [6.242, 2.942, 24.122], [6.242, 4.414, 22.042], [4.161, 0.0, 26.203], [4.161, 1.471, 28.284], [6.242, 2.942, 28.284], [6.242, 4.414, 26.203], [4.161, 0.0, 30.364], [4.161, 1.471, 32.445], [6.242, 2.942, 32.445], [6.242, 4.414, 30.364], [4.161, 5.885, 17.88], [4.161, 7.356, 19.961], [6.242, 8.828, 19.961], [6.242, 10.299, 17.88], [4.161, 5.885, 22.042], [4.161, 7.356, 24.122], [6.242, 8.828, 24.122], [6.242, 10.299, 22.042], [4.161, 5.885, 26.203], [4.161, 7.356, 28.284], [6.242, 8.828, 28.284], [6.242, 10.299, 26.203], [4.161, 5.885, 30.364], [4.161, 7.356, 32.445], [6.242, 8.828, 32.445], [6.242, 10.299, 30.364]]}, "superlattice_after_relaxing": {"cell_A": [[8.323, 0.0, 0.0], [0.0, 11.77, 0.0], [0.0, 0.0, 33.485]], "symbols": ["Zn", "Se", "Zn", "Se", "Zn", "Te", "Zn", "Se", "Zn", "Te", "Zn", "Te", "Zn", "Te", "Zn", "Se", "Zn", "Se", "Zn", "Te", "Zn", "Te", "Zn", "Se", "Zn", "Te", "Zn", "Te", "Zn", "Te", "Zn", "Te", "Zn", "Se", "Zn", "Se", "Zn", "Te", "Zn", "Se", "Zn", "Te", "Zn", "Te", "Zn", "Te", "Zn", "Se", "Zn", "Se", "Zn", "Te", "Zn", "Te", "Zn", "Se", "Zn", "Te", "Zn", "Te", "Zn", "Te", "Zn", "Te", "In", "P", "In", "P", "In", "P", "In", "P", "In", "P", "In", "P", "In", "P", "In", "P", "In", "P", "In", "P", "In", "P", "In", "P", "In", "P", "In", "P", "In", "P", "In", "P", "In", "P", "In", "P", "In", "P", "In", "P", "In", "P", "In", "P", "In", "P", "In", "P", "In", "P", "In", "P", "In", "P", "In", "P", "In", "P", "In", "P", "In", "P", "In", "P"], "positions_A": [[0.006, 0.268, 1.037], [0.031, 1.561, 3.166], [2.081, 2.978, 3.186], [2.081, 4.401, 1.114], [0.094, 0.068, 5.135], [0.032, 1.538, 7.317], [2.081, 3.131, 7.361], [2.081, 4.388, 5.232], [0.106, 5.903, 0.909], [0.04, 7.307, 3.139], [2.081, 8.913, 3.298], [2.081, 10.426, 1.156], [0.007, 5.742, 5.226], [0.033, 7.328, 7.322], [2.081, 8.964, 7.264], [2.081, 10.388, 5.243], [4.156, 0.268, 1.037], [4.13, 1.561, 3.166], [6.242, 2.877, 3.29], [6.242, 4.423, 1.146], [4.068, 0.068, 5.135], [4.129, 1.538, 7.317], [6.242, 3.031, 7.261], [6.242, 4.394, 5.234], [4.056, 5.903, 0.909], [4.122, 7.307, 3.139], [6.242, 8.795, 3.162], [6.242, 10.427, 1.123], [4.154, 5.741, 5.226], [4.128, 7.328, 7.322], [6.242, 8.86, 7.37], [6.242, 10.37, 5.227], [0.011, 0.171, 9.557], [0.03, 1.568, 11.586], [2.081, 2.978, 11.577], [2.081, 4.377, 9.5], [0.09, 0.069, 13.541], [0.015, 1.566, 15.699], [2.081, 3.172, 15.842], [2.081, 4.364, 13.651], [0.107, 5.834, 9.474], [0.038, 7.316, 11.609], [2.081, 8.926, 11.714], [2.081, 10.365, 9.513], [0.003, 5.715, 13.666], [0.016, 7.395, 15.697], [2.081, 9.047, 15.788], [2.081, 10.395, 13.675], [4.15, 0.171, 9.557], [4.131, 1.568, 11.586], [6.242, 2.894, 11.68], [6.242, 4.387, 9.504], [4.071, 0.069, 13.541], [4.146, 1.566, 15.699], [6.242, 3.143, 15.833], [6.242, 4.365, 13.679], [4.054, 5.834, 9.474], [4.123, 7.316, 11.609], [6.242, 8.805, 11.59], [6.242, 10.377, 9.509], [4.158, 5.715, 13.666], [4.145, 7.395, 15.697], [6.242, 8.968, 15.896], [6.242, 10.378, 13.662], [0.003, -0.106, 17.984], [-0.001, 1.441, 19.987], [2.081, 2.907, 19.919], [2.081, 4.371, 17.835], [0.002, -0.031, 22.069], [0.001, 1.442, 24.144], [2.081, 2.914, 24.116], [2.081, 4.371, 22.023], [0.001, -0.028, 26.228], [-0.003, 1.421, 28.326], [2.081, 2.892, 28.289], [2.081, 4.372, 26.211], [0.002, -0.04, 30.434], [0.01, 1.438, 32.512], [2.081, 2.882, 32.379], [2.081, 4.398, 30.351], [0.001, 5.792, 18.02], [-0.001, 7.342, 20.011], [2.081, 8.802, 19.912], [2.081, 10.232, 17.799], [0.001, 5.845, 22.072], [0.001, 7.321, 24.143], [2.081, 8.796, 24.103], [2.081, 10.264, 22.015], [0.001, 5.847, 26.222], [-0.002, 7.331, 28.291], [2.081, 8.798, 28.26], [2.081, 10.271, 26.186], [0.002, 5.865, 30.377], [0.018, 7.257, 32.503], [2.081, 8.718, 32.359], [2.081, 10.261, 30.351], [4.159, -0.106, 17.984], [4.162, 1.441, 19.987], [6.242, 2.912, 19.909], [6.242, 4.366, 17.816], [4.16, -0.031, 22.069], [4.16, 1.442, 24.144], [6.242, 2.91, 24.101], [6.242, 4.373, 22.013], [4.161, -0.028, 26.228], [4.164, 1.421, 28.326], [6.242, 2.9, 28.263], [6.242, 4.376, 26.188], [4.159, -0.04, 30.434], [4.151, 1.438, 32.512], [6.242, 2.838, 32.311], [6.242, 4.4, 30.322], [4.16, 5.792, 18.02], [4.163, 7.342, 20.012], [6.242, 8.808, 19.95], [6.242, 10.232, 17.845], [4.16, 5.845, 22.072], [4.16, 7.321, 24.143], [6.242, 8.793, 24.12], [6.242, 10.269, 22.044], [4.16, 5.847, 26.222], [4.163, 7.331, 28.291], [6.242, 8.806, 28.274], [6.242, 10.273, 26.197], [4.159, 5.865, 30.377], [4.144, 7.257, 32.503], [6.242, 8.683, 32.377], [6.242, 10.252, 30.376]]}, "run_times": ["r²SCAN+rVV10 relaxation of a strained layer in VASP, 2 runs (4 to 32 atoms): 53 to 3,195 s each on 16 vCPUs (AMD EPYC, Intel Xeon).", "r²SCAN and HSE06 levels of a strained layer in VASP, 2 runs (4 to 32 atoms): 90 to 2,800 s each on 16 vCPUs (AMD EPYC, Intel Xeon).", "r²SCAN levels of a strained layer, without and with spin–orbit coupling, in VASP, 2 runs (4 to 32 atoms): 52 to 1,024 s each on 16 vCPUs (AMD EPYC, Intel Xeon).", "r²SCAN relaxation of the superlattice in VASP (128 atoms): 2,785 s on 60 vCPUs (AMD EPYC)."]}